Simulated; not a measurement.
{"formula": "C19H12ClN3O", "space_group": "P-1", "property": "spin–orbit splittings at the band edges", "method": {"name": "r²SCAN with spin–orbit coupling", "program": "dft", "known_error": "In our tests on 11 semiconductors with no atom heavier than tellurium, r²SCAN's split-off energies were typically 5% under the measured ones (in Carrier and Wei, arXiv:cond-mat/0403409), while its gaps are usually too narrow, and its spin splittings have had only one test against measurement (Sakano et al., arXiv:1205.3005)."}, "notes": ["The bands, and so the gap, were made self-consistent with spin–orbit coupling, with no atom moved.", "The crystal has an inversion, which with time reversal keeps every level twofold, so no band's spins are split.", "Coordinates of k are in the reciprocal axes of the conventional cell.", "The remaining notes are on the crystal's structure and ground state.", "In a crystal of molecules, the gap in r²SCAN+rVV10 was typically 35 to 45% narrower than by G₀W₀ in our tests."], "structure": {"cell": {"a": 5.936, "b": 11.297, "c": 11.077, "alpha": 95.2, "beta": 102.02, "gamma": 100.78}, "sites": [["C", "2i", 0.006, 0.2586, 0.1003], ["C", "2i", 0.0251, 0.6408, 0.5985], ["C", "2i", 0.0548, 0.6293, 0.9202], ["C", "2i", 0.1576, 0.8488, 0.9547], ["C", "2i", 0.1724, 0.5767, 0.665], ["C", "2i", 0.2389, 0.8052, 0.3259], ["C", "2i", 0.2347, 0.253, 0.1797], ["C", "2i", 0.2479, 0.9232, 0.3008], ["C", "2i", 0.2694, 0.6247, 0.9944], ["C", "2i", 0.3748, 0.844, 0.028], ["C", "2i", 0.3299, 0.0285, 0.6239], ["C", "2i", 0.3358, 0.147, 0.5972], ["C", "2i", 0.3477, 0.7706, 0.6728], ["C", "2i", 0.3393, 0.2726, 0.8737], ["C", "2i", 0.432, 0.7321, 0.0492], ["C", "2i", 0.4158, 0.3537, 0.2137], ["C", "2i", 0.4486, 0.7714, 0.3758], ["C", "2i", 0.457, 0.1297, 0.2878], ["C", "2i", 0.4625, 0.0077, 0.3234], ["H", "2i", 0.0629, 0.4552, 0.1256], ["H", "2i", 0.1108, 0.9351, 0.9386], ["H", "2i", 0.0734, 0.7394, 0.306], ["H", "2i", 0.0882, 0.9529, 0.2621], ["H", "2i", 0.1508, 0.484, 0.6841], ["H", "2i", 0.1544, 0.3938, 0.4528], ["H", "2i", 0.1633, 0.9636, 0.604], ["H", "2i", 0.1752, 0.1748, 0.5552], ["H", "2i", 0.2143, 0.1837, 0.8444], ["H", "2i", 0.3177, 0.5379, 0.0059], ["H", "2i", 0.4134, 0.4427, 0.1857], ["H", "2i", 0.5004, 0.9274, 0.0712], ["O", "2i", 0.2821, 0.3656, 0.8421], ["N", "2i", 0.1314, 0.759, 0.6032], ["N", "2i", 0.2586, 0.1436, 0.2158], ["N", "2i", 0.379, 0.6591, 0.7126], ["Cl", "2i", 0.4358, 0.6213, 0.4036]], "relaxed_in": "r²SCAN+rVV10", "starting_structure": "a measured one from the Crystallography Open Database"}, "values": {"r²SCAN_gap_without_the_coupling_eV": 2.16, "r²SCAN_gap_with_the_coupling_eV": 2.16, "valence_top_at": "Γ", "conduction_bottom_at": "zone-boundary point k = (0.5, 0, −0.5)", "valence_spin_splitting_meV": 0, "valence_spin_splitting_coefficient_α_eV_Å": 0, "conduction_spin_splitting_meV": 0, "conduction_spin_splitting_coefficient_α_eV_Å": 0}, "ground_state": {"method": "r²SCAN+rVV10", "program": "dft", "energy_above_hull_meV_per_atom": 273, "magnetic_order": "none"}, "notes_on_the_results": {"notes": ["Without the coupling, neither edge is a threefold level that lies clear of the other bands, so no split-off energy is given.", "The remaining notes are on the crystal's structure and ground state.", "Its volume ends 6% smaller and its cell's c ends 12% shorter than in the measured structure from which it began. The calculation leaves out thermal and zero-point expansion."]}, "run_times": {"this_property": ["r²SCAN single point, 2 runs (72 atoms): 12 s (16 k-points) and 30 s (72 k-points) on 16 vCPUs.", "r²SCAN single point with band energies, 2 runs (72 atoms, 16 k-points): 20 s (bands at 30 k-points) and 29 s (bands at 80 k-points) on 16 vCPUs (AMD EPYC).", "r²SCAN+SOC single point with band energies (72 atoms, 16 k-points, with a search for the band edges over many further k-points): 37 s on 16 vCPUs (AMD EPYC).", "Together these used 34 vCPU-minutes."]}}